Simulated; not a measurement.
{"formula": "LiVO(AsO4)", "space_group": "Pnma", "property": "electronic permittivity and Born charges", "method": {"name": "HSE06 perturbation theory, with the ions held, on the structure from r²SCAN+U (U = 1 eV on V), in its magnetic order", "program": "dft", "known_error": "In our tests of HSE06 on 15 magnetic insulators, beside four in which it gave no value or didn't finish, the electronic permittivity was typically 6% from the measured one, and no crystal's mean error was much over 10%, except in two compounds of Eu, whose values were 20 and 51% too high."}, "notes": ["The indices and the reflectance, at normal incidence, hold well below the gap and above the vibrations, and the polarisability is by Clausius and Mossotti's relation. A single permittivity is a mean over directions, and the single index and the reflectance follow from the mean electronic permittivity. The principal indices are listed lowest first, and the birefringence is their spread.", "Tensors have x along a and y in the plane of a and b, and a Born tensor is that of the atom at its site's listed position, with a row for each direction of the field. An element's sites are numbered in the structure's order.", "The structure's stability wasn't tested in HSE06.", "The remaining notes are on the crystal's structure and ground state.", "r²SCAN+U can choose the wrong magnetic order, or give one to a crystal that really has none.", "A U can give moments to a compound with one d electron that really has none, as it does the metal SrVO₃, and VO₂, whose ions really pair."], "values": {"electronic_permittivity": 3.51, "refractive_index": 1.87, "principal_refractive_indices": [1.809, 1.881, 1.932], "birefringence": 0.123, "reflectance_below_the_gap": 0.093, "electronic_polarisability_Å3_per_formula_unit": 9.88, "electronic_permittivity_tensor": [[3.73, 0, 0], [0, 3.54, 0], [0, 0, 3.27]], "born_charges_e": [{"site": "Li", "mean": 1.24, "tensor": [[1.33, -0.11, -0.13], [0.02, 1.08, 0.07], [0.25, 0.11, 1.32]]}, {"site": "V", "mean": 4.28, "tensor": [[5.1, 0, -0.66], [0, 4.24, 0], [-0.37, 0, 3.5]]}, {"site": "As", "mean": 4.04, "tensor": [[3.81, 0, 0.24], [0, 4.4, 0], [-0.13, 0, 3.9]]}, {"site": "O1", "mean": -1.91, "tensor": [[-2.26, 0, 1.44], [0, -1.12, 0], [1.0, 0, -2.36]]}, {"site": "O2", "mean": -1.88, "tensor": [[-1.87, 0, 0.83], [0, -1.23, 0], [0.63, 0, -2.54]]}, {"site": "O3", "mean": -1.91, "tensor": [[-3.84, 0, -0.39], [0, -0.96, 0], [0.14, 0, -0.93]]}, {"site": "O4", "mean": -1.93, "tensor": [[-1.14, 0.16, 0.01], [0.21, -3.2, -0.45], [-0.13, -0.51, -1.45]]}]}, "structure": {"cell": {"a": 7.525, "b": 6.472, "c": 7.457}, "sites": [["Li", "4a", 0, 0, 0], ["V", "4c", 0.1723, 0.25, 0.2739], ["As", "4c", 0.3758, 0.25, 0.874], ["O", "4c", 0.0626, 0.25, 0.5055], ["O", "4c", 0.1885, 0.25, 1.0009], ["O", "4c", 0.3828, 0.25, 0.3313], ["O", "8d", 0.1266, 0.5451, 0.2346]], "relaxed_in": "r²SCAN+U (U = 1 eV on V)", "starting_structure": "a measured one from the Crystallography Open Database"}, "ground_state": {"method": "r²SCAN+U", "program": "dft", "energy_above_hull_meV_per_atom": 0, "magnetic_order": "antiferromagnetic"}, "run_times": {"this_property": ["HSE06 single point (32 atoms, 3×3×3 k-mesh, spin-polarised): 7.1 min on 16 vCPUs (Intel Xeon).", "HSE06 DFPT permittivity and Born charges with their ground state (32 atoms, 3×3×3 k-mesh, further k-points of its own for the field's response, spin-polarised): 22 min on 32 vCPUs (Intel Xeon).", "Together these used 14 vCPU-hours."]}}